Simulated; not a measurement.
{"title": "Selective deposition: binding and first reactions of Hf(OiPr)₄ [tetraisopropoxohafnium] on TiN(111), with a full layer of O in the places of the next N, and H on one O in three", "notation": "A star marks what is bound to the surface. OiPr is isopropoxo.", "series": [{"series": "Selective deposition: Hf(OiPr)₄ [tetraisopropoxohafnium] on each surface", "what_changes": "the surface"}, {"series": "Selective deposition: each precursor on TiN(111), with a full layer of O in the places of the next N, and H on one O in three", "what_changes": "the precursor"}], "method": {"slab": "The slab was cut from the bulk crystal, with 7 atomic layers, of which 4 are Ti. The lowest 3 are held at the bulk's places. A held layer of O covers its back. Its pattern was then repeated in a wider cell. For this record DFT relaxed all but the 84 held atoms of the slab's 196 (Ti₈₄N₆₃H₇O₄₂), in a periodic cell of 13.69 by 13.69 Å at 120° (1.62 nm²) that is 32.5 Å high.", "dft": "Plane-wave PAW DFT, with a cutoff of 540 eV (around which the plane waves fade out), a 3×3 mesh of k-points shifted from Γ by 0.5 and 0.5 of a step, Gaussian smearing of 0.2 eV and a dipole correction. Each gas is one molecule in a box, at the same cutoff. Structures were converged on r²SCAN+rVV10's own forces, to 0.03 eV/Å unless a doubt says otherwise, by our optimiser, in which a learned potential only chooses the next point. Each energy is then a single point with a search for lower electronic states, magnetic ones included. The values in optB88-vdW, rev-vdW-DF2 and RPBE are such single points on r²SCAN+rVV10's structures, and not those methods' own minima or saddles. RPBE has no dispersion term, so can put a state that dispersion binds, as it does a large adsorbed molecule, far too high.", "search_for_poses": "Poses of the whole molecule were proposed by the learned potential PET-MAD-S 1.6.0 and another learned potential, from 240 starts and by brief heating. DFT relaxed 7 of the lowest. The bound state is the lowest that stayed whole, of those and of the reactions' own starts, and a lower one may exist.", "search_for_reactions": "The sorts of reaction were chosen by rule, from the molecule's groups and the face's sites. Each was searched with the potential PET-MAD (PET-MAD-S 1.6, learned from r²SCAN without spin), with D3(BJ) added, from many docked starts at a few sites of each kind and from the lowest poses, by climbing from half-made bonds and by driving them. DFT followed the likeliest paths of the likeliest sorts, going by their tops and by how firmly their products are held. A product is its own path's, and a lower one may lie at another site. A saddle has a negative curvature in DFT, and was followed down on both sides. No barrier was searched for between the gas, the bound state and a path's own start. A lower path, or another reaction altogether, may exist.", "warnings": "The optimiser's points go through the program's interface for dynamics, which can warn of a trajectory's energy whenever the search jumps to an unrelated structure. A real change of electronic state at a given structure shows against its single point, and is then listed as a doubt.", "states": "All of these are r²SCAN+rVV10's, unless a key names another method. An atom's number is its place in the cell, and a bonded neighbour is any atom within about 1.3 times the sum of the covalent radii, which at a saddle can be a mere contact. Energies count from the surface before the step, with any arriving gas far away. An imaginary wavenumber is from DFT's curvature along a direction that the optimiser's model gave, so its size is a lower limit. Where a molecule has no bound empty level, its LUMO is a state of its box. The dipole is the whole cell's, and is positive where its positive end is on top. Lists of vibrations hold the other atoms still, and so can give a smaller imaginary one. Positions are those of the molecule and the atoms that hold it, with the vacuum along +z."}, "known_errors": ["This method's transition states missed our check against measurements: r²SCAN+rVV10 put 18 of 19, mostly of small molecules on silicon and metals, lower against the gas than experiments do, and was off by 0.38 eV on average (76% of their mean size, or 3.7 decades in a rate at 250 °C), and rev-vdW-DF2 by 0.30 eV (59%). A second check judged r²SCAN+rVV10's mean errors by pass marks that we fixed beforehand. Its measurements are mostly of small molecules, and its desorptions mostly of weakly bound ones, near 200 K. The 55 free-energy barriers to desorption from metals were 22% off, mostly too high, which passes, but is no better than guessing one value for all (rev-vdW-DF2 was 30% off, mostly too low, and misses). Without Au and Ag r²SCAN+rVV10's error is 32%, which would miss. The 31 on bare oxides and graphite were 18% off, which passes (rev-vdW-DF2 was 29% off, and misses). The 20 prefactors of desorption were 1.5 decades off, mostly too high, which only just passes, but is no better than guessing one value for all. The 16 free-energy barriers to a first reaction on metals were 26% off, mostly too low, which misses (rev-vdW-DF2 was 26% off, mostly too low, and misses). The 14 free-energy barriers to a layer's decomposition on metals were 51% off, mostly too high, which misses, and is no better than guessing one value for all (rev-vdW-DF2 was 50% off, and misses). The worst was four times too high, in a perfect layer that left its fragments no free site, and 3 more layers gave no value. The 10 chances that a precursor reacts at a collision were 4.2 decades off, too high in 8, which misses, and is no better than guessing one value for all (rev-vdW-DF2 was 4.0 decades off, too high in 8, and misses). About half of those references are our estimates from the dose that saturates a face, whereas the calculation is for its best site. The 12 chances that H₂ or CH₄ reacts at a collision with a metal were 1.6 decades off, too high in 12, which passes (rev-vdW-DF2 was 1.0 decades off, too high in 10, and passes). The 43 full layers' densities were 27% off, which misses. On metals the outcome was right for 42 of 43 molecules that react on heating, and 18 of 27 that leave whole, which misses. Another 5 of its slowest cases hadn't ended. No rate was checked for a precursor of Mo, Ru or Hf, on a native oxide, or for any precursor on a layer.", "In r²SCAN+rVV10, 39 bound states moved by 0.02 eV on average (1% of the binding), and by 0.2 eV at most. The tops of 34 fastest reactions moved by 0.11 eV (11% of the barrier): four were lower by 0.1 to 0.5 eV, and three were higher, the worst by 0.8 and 1.2 eV. Once a slower reaction's top fell by 0.5 eV, which made it the fastest. Both searches share their potentials and their rules for sites, so they can miss the same path.", "Outside the rates, energies are electronic ones, extrapolated to no smearing, with no zero-point, thermal or entropy terms and no spin–orbit coupling. They hold for this slab and coverage, and the slab's size wasn't varied for this case.", "The face is one ideal slab, without steps, defects or impurities other than any that its description names, and it carries one such molecule in each cell.", "These are calculated steps on ideal slabs, and no forecast of whether or where a film grows, even where the methods agree. A rule that we built on such steps called 22 of 50 published cases of selective deposition rightly (44%), where always saying “no selectivity” gets 25.", "Our oxidised TiN ends in a closed, ordered layer, in which each O is bonded to three Ti, with no terminal OH or open Ti. In r²SCAN+rVV10 at 250 °C, eight inhibitors reacted 3 to 26 decades more slowly on it than on our amorphous TiO₂, so a real, disordered oxide on TiN may be far more reactive."], "doubts": ["The full, ordered layer is an idealised ending."], "binding": {"value": {"quantity": "adsorption energy, which is negative where it binds. With its sign turned it's the barrier to desorption, if none lies in the way of adsorption", "eV": {"r²SCAN+rVV10": -2.86, "optB88-vdW": -2.95, "rev-vdW-DF2": -2.53, "RPBE": -0.03}, "agreement": "The slab's 3 methods with dispersion agree on the sign, and span 0.42 eV, or 15% of r²SCAN+rVV10's value."}, "relaxed_poses_above_the_lowest_in_r²SCAN+rVV10_eV": "0.00, 0.02, 0.12, 0.12, 0.12, 0.21, 0.22. These are the relaxations' own energies, before any search for a lower magnetic state.", "held_by": "1 bond between its Hf and the face's O and 3 hydrogen bonds between its O and the face's H", "shortest_distances_Å": {"its Hf to the face's O": 2.18, "its O to the face's H": 1.39}, "its_most_stretched_bond": "Hf–O, by 5%", "states": {"the surface alone": {"bonded_neighbours_Å": {"H160": "O153 0.96", "O175": "Ti131 1.97, Ti143 1.97, Ti134 1.97"}, "bader_charges_e": {"H160": 0.61, "O175": -1.23}, "work_function_eV": 3.53, "dipole_e_Å": 2.15}, "the free molecule": {"bonded_neighbours_Å": {"Hf197": "O212 1.92, O223 1.92, O234 1.92, O201 1.92", "O201": "C199 1.41, Hf197 1.92"}, "bader_charges_e": {"Hf197": 2.64, "O201": -1.27}, "homo_lumo_gap_eV": {"r²SCAN+rVV10": 5.94}}, "the bound molecule": {"bonded_neighbours_Å": {"H160": "O153 1.06", "O175": "Ti134 2.10, Ti143 2.10, Ti131 2.10, Hf197 2.18", "Hf197": "O212 1.93, O223 2.00, O234 2.01, O201 2.02, O175 2.18", "O201": "C199 1.44, Hf197 2.02"}, "bader_charges_e": {"H160": 0.65, "O175": -1.37, "Hf197": 2.69, "O201": -1.23, "sum over the atoms from the gas": 0.14}, "work_function_eV": 3.16, "dipole_e_Å": 2.48}}, "vibrations": {"method": "r²SCAN+rVV10, harmonic, with imaginary wavenumbers written as negative", "moving_atoms": "C12H31HfO5", "zero_point_energy_less_the_reactants_eV": -0.02, "wavenumbers_per_cm": [3108, 3105, 3105, 3104, 3104, 3099, 3098, 3097, 3096, 3093, 3092, 3091, 3090, 3088, 3086, 3082, 3024, 3021, 3018, 3017, 3017, 3016, 3007, 3006, 3005, 3004, 3000, 2935, 2317, 2225, 1994, 1501, 1497, 1495, 1493, 1490, 1489, 1488, 1484, 1480, 1478, 1476, 1474, 1472, 1469, 1467, 1465, 1406, 1405, 1404, 1398, 1389, 1387, 1386, 1380, 1365, 1361, 1360, 1359, 1358, 1355, 1354, 1350, 1239, 1217, 1209, 1185, 1174, 1170, 1168, 1157, 1154, 1149, 1148, 1143, 1135, 1130, 1129, 1088, 1043, 1040, 1031, 965, 953, 952, 938, 938, 938, 931, 924, 923, 922, 916, 857, 850, 843, 840, 616, 576, 568, 550, 504, 462, 458, 444, 438, 425, 412, 407, 399, 375, 371, 353, 338, 319, 290, 275, 274, 266, 261, 257, 252, 249, 240, 238, 221, 219, 169, 150, 125, 114, 106, 104, 101, 100, 86, 83, 72, 63, 58, 50, 43, 39, 37, 27, 20, 18]}, "positions_Å": "Ti131 24.81 10.14 14.22; Ti134 22.81 7.95 14.22; Ti143 25.70 7.31 14.22; O153 22.50 6.22 15.32; H160 22.73 6.46 16.32; O175 24.44 8.47 15.44; Hf197 24.43 8.49 17.62; C198 20.98 6.76 18.57; C199 22.40 6.23 18.57; C200 22.47 4.73 18.31; O201 23.16 6.92 17.56; H202 20.39 6.26 19.34; H203 20.51 6.59 17.60; H204 20.97 7.83 18.77; H205 22.88 6.45 19.53; H206 21.96 4.47 17.38; H207 21.99 4.19 19.13; H208 23.51 4.41 18.23; C209 23.09 8.74 21.53; C210 24.47 8.47 20.95; C211 25.05 7.16 21.45; O212 24.41 8.47 19.55; H213 22.68 9.68 21.16; H214 23.13 8.78 22.62; H215 22.40 7.93 21.25; H216 25.14 9.29 21.26; H217 26.02 6.97 21.01; H218 24.39 6.33 21.19; H219 25.16 7.18 22.54; C220 23.87 12.68 18.32; C221 23.34 11.29 18.62; C222 21.83 11.26 18.69; O223 23.77 10.38 17.60; H224 23.40 13.10 17.43; H225 24.95 12.65 18.15; H226 23.67 13.35 19.16; H227 23.77 10.93 19.56; H228 21.40 11.56 17.73; H229 21.48 10.25 18.92; H230 21.46 11.93 19.47; C231 27.60 10.15 18.51; C232 27.40 8.64 18.58; C233 28.70 7.88 18.34; O234 26.43 8.24 17.59; H235 27.98 10.43 17.53; H236 28.31 10.48 19.27; H237 26.65 10.67 18.67; H238 26.99 8.37 19.56; H239 28.51 6.81 18.31; H240 29.40 8.09 19.15; H241 29.16 8.18 17.40"}, "reactions": [{"sort": "exchange of its OiPr with the face's O–H", "equation": "O–H* + Hf(OiPr)₄ → O–Hf(OiPr)₃* + iPrOH", "reacting_bonds": {"where_the_path's_search_began": "at an O atom bonded to three Ti, with the proton of a neighbour, an OH bonded to three Ti", "bonds_to_form": ["H160–O201", "Hf197–O175"], "bonds_to_break": ["O153–H160"], "bonds_free_to_break_or_stay": ["Hf197–O201"]}, "outcome": "One saddle was found on the path.", "doubts": ["Some of these results are doubtful; see the notes after them."], "values": [{"quantity": "barrier, from the bound molecule to the highest saddle", "eV": {"r²SCAN+rVV10": 0.11, "optB88-vdW": 0.12, "rev-vdW-DF2": 0.11, "RPBE": 0.13}, "agreement": "The slab's 3 methods with dispersion span 0.01 eV, or 9% of r²SCAN+rVV10's value."}, {"quantity": "energy of the highest saddle, from the reactants apart", "eV": {"r²SCAN+rVV10": -2.75, "optB88-vdW": -2.84, "rev-vdW-DF2": -2.41, "RPBE": 0.1}, "agreement": "The slab's 3 methods with dispersion agree on the sign, and span 0.43 eV, or 16% of r²SCAN+rVV10's value. RPBE, without dispersion, has the opposite sign to r²SCAN+rVV10."}, {"quantity": "reaction energy with all the products on the surface, from the reactants apart", "eV": {"r²SCAN+rVV10": -2.75, "optB88-vdW": -2.84, "rev-vdW-DF2": -2.41, "RPBE": 0.1}, "agreement": "The slab's 3 methods with dispersion agree on the sign, and span 0.43 eV, or 16% of r²SCAN+rVV10's value. RPBE, without dispersion, has the opposite sign to r²SCAN+rVV10."}, {"quantity": "reaction energy with the by-product in the gas, from the reactants apart"}, {"quantity": "desorption energy of the by-product, which includes the surface's relaxation afterwards, with no barrier searched for", "eV": {"r²SCAN+rVV10": 1.3, "optB88-vdW": 1.26, "rev-vdW-DF2": 1.15, "RPBE": 0.07}, "agreement": "The slab's 3 methods with dispersion agree on the sign, and span 0.15 eV, or 12% of r²SCAN+rVV10's value. RPBE, without dispersion, has the same sign as r²SCAN+rVV10."}], "notes": ["In the potential, 7 of the 30 paths that were found reached the product with no saddle."], "states": [{"state": "the path's start", "is": "a minimum", "energy_eV": -2.77, "lengths_Å": {"H160–O201": 1.43, "Hf197–O175": 2.19, "O153–H160": 1.04, "Hf197–O201": 2.02}, "bonded_neighbours_Å": {"O153": "H160 1.04, Ti147 2.08, Ti134 2.08, Ti130 2.09", "H160": "O153 1.04", "O175": "Ti131 2.09, Ti134 2.10, Ti143 2.10, Hf197 2.19", "Hf197": "O212 1.93, O234 1.99, O201 2.02, O223 2.02, O175 2.19", "O201": "C199 1.44, Hf197 2.02"}, "bader_charges_e": {"O153": -1.35, "H160": 0.66, "O175": -1.37, "Hf197": 2.69, "O201": -1.23, "sum over the atoms from the gas": 0.13}, "work_function_eV": 3.21, "dipole_e_Å": 2.44}, {"state": "the saddle", "is": "a saddle", "energy_eV": -2.75, "lengths_Å": {"H160–O201": 1.18, "Hf197–O175": 2.16, "O153–H160": 1.21, "Hf197–O201": 2.08}, "angles_deg": {"O153–H160–O201": 173, "Hf197–O201–H160": 117, "O201–Hf197–O175": 85}, "imaginary_wavenumber_per_cm": 183, "bonded_neighbours_Å": {"O153": "H160 1.21, Ti147 2.04, Ti134 2.05, Ti130 2.06", "H160": "O201 1.18, O153 1.21", "O175": "Ti134 2.10, Ti143 2.11, Ti131 2.11, Hf197 2.16", "Hf197": "O212 1.93, O234 1.98, O223 2.00, O201 2.08, O175 2.16"}, "bader_charges_e": {"O153": -1.32, "H160": 0.65, "O175": -1.37, "Hf197": 2.69, "O201": -1.23}, "work_function_eV": 3.05, "dipole_e_Å": 2.58}, {"state": "the path's end", "is": "a minimum", "energy_eV": -2.75, "lengths_Å": {"H160–O201": 1.08, "Hf197–O175": 2.15, "O153–H160": 1.33, "Hf197–O201": 2.11}, "bonded_neighbours_Å": {"O153": "Ti147 2.02, Ti130 2.04, Ti134 2.04", "H160": "O201 1.08", "O175": "Ti143 2.11, Ti134 2.11, Ti131 2.11, Hf197 2.15", "Hf197": "O212 1.93, O234 1.97, O223 1.99, O201 2.11, O175 2.15", "O201": "H160 1.08, C199 1.46, Hf197 2.11"}, "bader_charges_e": {"O153": -1.3, "H160": 0.65, "O175": -1.38, "Hf197": 2.69, "O201": -1.23}, "work_function_eV": 2.97, "dipole_e_Å": 2.65}, {"state": "the surface after the step", "is": "a minimum", "lengths_Å": {"Hf197–O175": 1.99}, "bonded_neighbours_Å": {"O153": "Ti130 1.96, Ti147 1.97, Ti134 1.98", "O175": "Hf197 1.99, Ti143 2.11, Ti131 2.12, Ti134 2.12", "Hf197": "O212 1.89, O223 1.94, O234 1.95, O175 1.99"}, "bader_charges_e": {"O153": -1.23, "O175": -1.37, "Hf197": 2.63}, "work_function_eV": 3.17, "dipole_e_Å": 2.47}, {"state": "the leaving gas", "is": "a molecule of C₃H₈O", "lengths_Å": {"H160–O201": 0.96}, "bonded_neighbours_Å": {"H160": "O201 0.96", "O201": "H160 0.96, C199 1.43"}, "bader_charges_e": {"H160": 0.55, "O201": -1.11}, "homo_lumo_gap_eV": {"r²SCAN+rVV10": 6.3}}], "vibrations_at_its_top": {"method": "r²SCAN+rVV10, harmonic, with imaginary wavenumbers written as negative", "moving_atoms": "C12H31HfO6", "zero_point_energy_less_the_reactants_eV": -0.05, "wavenumbers_per_cm": [3115, 3107, 3106, 3103, 3102, 3102, 3101, 3098, 3097, 3096, 3093, 3091, 3090, 3088, 3086, 3086, 3026, 3023, 3021, 3018, 3018, 3016, 3010, 3009, 3006, 3005, 2990, 2930, 2667, 2331, 1542, 1506, 1501, 1497, 1496, 1490, 1489, 1487, 1483, 1481, 1478, 1476, 1475, 1473, 1471, 1467, 1467, 1422, 1407, 1403, 1397, 1394, 1389, 1386, 1384, 1379, 1368, 1366, 1360, 1356, 1355, 1353, 1352, 1211, 1195, 1193, 1186, 1184, 1173, 1160, 1156, 1154, 1147, 1144, 1138, 1134, 1130, 1097, 1038, 1033, 968, 957, 953, 947, 939, 938, 938, 933, 927, 925, 923, 917, 859, 854, 845, 842, 810, 699, 594, 579, 552, 511, 492, 462, 457, 443, 429, 421, 410, 405, 394, 390, 374, 372, 368, 344, 322, 302, 286, 281, 274, 271, 255, 250, 245, 240, 236, 232, 211, 178, 149, 136, 122, 118, 108, 102, 98, 97, 90, 82, 81, 59, 58, 42, 37, 35, 30, 17, 9, -177]}, "positions_Å": {"the saddle": "Ti130 10.13 5.05 14.25; Ti131 11.12 10.14 14.21; Ti134 9.12 7.94 14.22; Ti143 12.01 7.31 14.22; Ti147 7.14 5.63 14.30; O153 8.81 6.22 15.31; H160 9.20 6.47 16.42; O175 10.75 8.47 15.44; Hf197 10.78 8.46 17.61; C198 11.29 5.23 18.60; C199 9.88 5.39 18.09; C200 8.82 5.22 19.17; O201 9.71 6.69 17.46; H202 11.43 4.23 19.02; H203 11.52 5.96 19.39; H204 12.00 5.36 17.78; H205 9.70 4.66 17.30; H206 8.98 5.93 19.98; H207 8.87 4.21 19.57; H208 7.83 5.38 18.75; C209 11.30 9.11 21.73; C210 10.36 8.25 20.90; C211 8.90 8.57 21.20; O212 10.63 8.41 19.53; H213 12.34 8.86 21.53; H214 11.10 8.98 22.79; H215 11.15 10.17 21.48; H216 10.54 7.19 21.16; H217 8.24 7.99 20.55; H218 8.70 9.63 21.04; H219 8.66 8.33 22.24; C220 10.07 12.62 18.36; C221 9.54 11.21 18.59; C222 8.03 11.15 18.56; O223 10.07 10.33 17.59; H224 9.66 13.05 17.44; H225 11.16 12.61 18.27; H226 9.79 13.26 19.19; H227 9.91 10.84 19.55; H228 7.65 11.49 17.59; H229 7.68 10.13 18.72; H230 7.60 11.79 19.34; C231 13.92 10.13 18.70; C232 13.74 8.62 18.64; C233 15.03 7.89 18.32; O234 12.75 8.31 17.64; H235 12.98 10.62 18.94; H236 14.26 10.49 17.72; H237 14.66 10.40 19.45; H238 13.34 8.26 19.60; H239 14.84 6.82 18.19; H240 15.74 8.03 19.13; H241 15.47 8.27 17.40", "the surface after the step": "Ti130 10.11 5.08 14.32; Ti131 11.13 10.16 14.17; Ti134 9.07 7.90 14.23; Ti143 12.03 7.29 14.18; Ti147 7.17 5.64 14.32; O153 8.81 6.22 15.25; O175 10.76 8.47 15.38; Hf197 10.85 8.58 17.37; C209 9.63 5.36 19.71; C210 9.14 5.99 18.42; C211 7.66 6.29 18.43; O212 9.86 7.21 18.21; H213 10.70 5.17 19.67; H214 9.11 4.41 19.88; H215 9.42 6.02 20.56; H216 9.37 5.34 17.57; H217 7.36 6.79 17.50; H218 7.40 6.93 19.28; H219 7.09 5.36 18.50; C220 9.40 12.48 18.61; C221 9.21 10.98 18.78; C222 7.79 10.53 18.50; O223 10.11 10.30 17.88; H224 9.08 12.80 17.62; H225 10.45 12.75 18.74; H226 8.80 13.01 19.35; H227 9.50 10.69 19.79; H228 7.48 10.84 17.50; H229 7.70 9.45 18.57; H230 7.11 10.99 19.22; C231 13.99 10.38 18.51; C232 13.77 8.89 18.73; C233 15.03 8.08 18.47; O234 12.73 8.43 17.85; H235 13.06 10.93 18.66; H236 14.34 10.55 17.49; H237 14.74 10.76 19.21; H238 13.43 8.71 19.76; H239 14.83 7.01 18.55; H240 15.80 8.35 19.20; H241 15.43 8.29 17.47"}, "notes_on_the_results": {"doubts": ["Another proposed path, which might be lower, came to nothing in DFT. The path has a hump, at which no saddle was found."]}}], "rates": {"about": "Rates are by transition-state theory, from each named method's energies on r²SCAN+rVV10's structures, with a value for each temperature. The spread is the range of the methods' logarithms. rev-vdW-DF2 and optB88-vdW are close kin, so their agreement shows little. Gases are ideal, with their translation, rigid rotation, symmetry number and spin. Calculated vibrations are r²SCAN+rVV10's harmonic ones, of the whole molecule and of the surface's light atoms that it engages. A small imaginary one counts as real, and any under 50 cm⁻¹ is raised to that. Every site is taken to cover 0.2 nm², to match the calculated one, to ignore its neighbours and to trap each molecule that strikes it while it's empty. Desorption follows from that by detailed balance. “At once” marks a constant over kT/h, about 10¹³ s⁻¹, where this theory fails and no spread is given. A reaction's rate is how fast an unreacted site is converted for good, if that were its only reaction. A product can fall back until its by-product leaves, or until a further step uses it up, which is assumed to take a second. Only the time that a site spends unreacted is counted, so a rate can exceed that step's. The rate includes the wait for a molecule, so it can't exceed the collisions, and methods that all reach that limit may still differ on the barrier. Tunnelling, other conformers and a weakly bound molecule's free gliding are left out, so the spread isn't the whole error. These are single steps on an ideal face, and not rates of growth.", "celsius": [150, 250, 350, 450], "gas_pressure_Pa": 10, "log10_collisions_with_a_site_per_second": [4.1, 4.1, 4.0, 4.0], "the_whole_molecule": {"vibrations": "calculated", "entropy_of_adsorption_J_per_mol_K_at_250_C_and_1_bar": -280, "desorption": {"log10_prefactor_per_second_at_250_C": 22.5, "arrhenius_activation_energy_eV_at_250_C": {"r²SCAN+rVV10": 2.9, "rev-vdW-DF2": 2.57, "optB88-vdW": 3.0}, "log10_rate_constant_per_second": {"r²SCAN+rVV10": [-12.1, -5.5, -1.0, 2.2], "rev-vdW-DF2": [-8.1, -2.3, 1.7, 4.5], "optB88-vdW": [-13.2, -6.4, -1.8, 1.6], "spread": [5.1, 4.1, 3.5, 2.9]}}, "log10_share_of_sites_taken_if_it_did_not_react": {"r²SCAN+rVV10": [0.0, 0.0, 0.0, 0.0], "rev-vdW-DF2": [0.0, 0.0, 0.0, -0.7], "optB88-vdW": [0.0, 0.0, 0.0, 0.0], "spread": [0.0, 0.0, 0.0, 0.7]}}, "reactions": [{"equation": "O–H* + Hf(OiPr)₄ → O–Hf(OiPr)₃* + iPrOH", "vibrations": "calculated", "over_its_transition_state_from_the_bound_molecule": {"log10_prefactor_per_second_at_250_C": 12.4, "arrhenius_activation_energy_eV_at_250_C": {"r²SCAN+rVV10": 0.09, "rev-vdW-DF2": 0.1, "optB88-vdW": 0.1}, "log10_rate_constant_per_second": {"r²SCAN+rVV10": [11.3, 11.5, 11.7, 11.8], "rev-vdW-DF2": [11.3, 11.5, 11.6, 11.8], "optB88-vdW": [11.2, 11.5, 11.6, 11.7], "spread": [0.1, 0.0, 0.1, 0.1]}}, "log10_reverse_rate_constant_per_second": {"r²SCAN+rVV10": ["at once", "at once", "at once", 13.1], "rev-vdW-DF2": ["at once", "at once", "at once", 13.1], "optB88-vdW": ["at once", "at once", 13.1, 13.1], "spread": [null, null, null, 0.0]}, "desorption_of_its_by_product": {"log10_prefactor_per_second_at_250_C": 19.1, "arrhenius_activation_energy_eV_at_250_C": {"r²SCAN+rVV10": 1.32, "rev-vdW-DF2": 1.17, "optB88-vdW": 1.27}, "log10_rate_constant_per_second": {"r²SCAN+rVV10": [3.4, 6.4, 8.4, 9.9], "rev-vdW-DF2": [5.2, 7.8, 9.6, 10.9], "optB88-vdW": [3.9, 6.8, 8.8, 10.2], "spread": [1.8, 1.4, 1.2, 1.0]}}, "log10_chance_that_a_colliding_molecule_reacts_before_it_leaves": {"r²SCAN+rVV10": [0.0, 0.0, 0.0, 0.0], "rev-vdW-DF2": [0.0, 0.0, 0.0, 0.0], "optB88-vdW": [0.0, 0.0, 0.0, 0.0], "spread": [0.0, 0.0, 0.0, 0.0]}, "log10_rate_per_site_per_second": {"r²SCAN+rVV10": [1.4, 4.0, 4.0, 4.0], "rev-vdW-DF2": [3.1, 4.0, 4.0, 4.0], "optB88-vdW": [1.9, 4.0, 4.0, 4.0], "spread": [1.7, 0.0, 0.0, 0.0]}}]}, "run_times": ["placing of the adsorbate's starts, by geometry alone: 14 s on 4 vCPUs (Intel Xeon).", "relaxations with a learned potential, and not DFT, 2 runs (241 atoms): 6 to 74 s each on one shared H100.", "anneals by molecular dynamics, and relaxations with a learned potential, and not DFT, 2 runs (229 to 241 atoms): 51 to 70 s each on one shared H100.", "search for poses with the learned potential PET-MAD-S 1.6.0 and D3 (241 atoms): 3,888 s on 16 vCPUs (Intel Xeon).", "r²SCAN+rVV10 relaxation, with the learned potential PET-MAD choosing the steps, 13 runs (196 to 241 atoms): 406 to 12,980 s each on 32 vCPUs (AMD EPYC, Intel Xeon).", "r²SCAN+rVV10 single point, with a search for lower electronic states, 5 runs (196 to 229 atoms): 1,143 to 8,768 s each on 32 vCPUs (AMD EPYC, Intel Xeon).", "r²SCAN+rVV10 relaxation of a molecule in the DFT code, with the learned potential PET-MAD choosing the steps (45 atoms): 133 s on 16 vCPUs (AMD EPYC).", "r²SCAN+rVV10 single point of a molecule in the DFT code, with a search for lower electronic states (45 atoms): 87 s on 16 vCPUs (AMD EPYC).", "a run of the DFT code that needed more memory, 6 runs (229 to 241 atoms): 1,381 to 4,242 s each on 32 vCPUs (AMD EPYC, Intel Xeon).", "r²SCAN+rVV10 single point, with a search for lower electronic states, 6 runs (229 to 241 atoms): 1,285 to 5,121 s each on 60 vCPUs (AMD EPYC, Intel Xeon).", "search for the step's paths with the learned potential PET-MAD and D3(BJ) (241 atoms): 11,308 s on 32 vCPUs (AMD EPYC).", "r²SCAN+rVV10 search for saddles and their ends in the DFT code, with the learned potential PET-MAD choosing the steps (241 atoms): 18,435 s on 32 vCPUs (AMD EPYC).", "r²SCAN+rVV10 relaxation of a molecule in the DFT code, with the learned potential PET-MAD choosing the steps (12 atoms): 30 s on 8 vCPUs (AMD EPYC).", "r²SCAN+rVV10 single point of a molecule in the DFT code, with a search for lower electronic states (12 atoms): 26 s on 8 vCPUs (AMD EPYC).", "rev-vdW-DF2 single point of a molecule in the DFT code, with a search for lower electronic states (45 atoms): 51 s on 16 vCPUs (AMD EPYC).", "optB88-vdW single point of a molecule in the DFT code, with a search for lower electronic states (45 atoms): 54 s on 16 vCPUs (AMD EPYC).", "RPBE single point of a molecule in the DFT code, with a search for lower electronic states (45 atoms): 47 s on 16 vCPUs (AMD EPYC).", "rev-vdW-DF2 single point of a molecule in the DFT code, with a search for lower electronic states (12 atoms): 15 s on 8 vCPUs (AMD EPYC).", "optB88-vdW single point of a molecule in the DFT code, with a search for lower electronic states (12 atoms): 17 s on 8 vCPUs (AMD EPYC).", "RPBE single point of a molecule in the DFT code, with a search for lower electronic states (12 atoms): 8 s on 8 vCPUs (AMD EPYC).", "rev-vdW-DF2 single point, with a search for lower electronic states, 2 runs (196 to 241 atoms): 777 to 1,069 s each on 32 vCPUs (AMD EPYC, Intel Xeon).", "optB88-vdW single point, with a search for lower electronic states, 2 runs (196 to 241 atoms): 1,063 to 2,272 s each on 32 vCPUs (Intel Xeon).", "RPBE single point, with a search for lower electronic states, 2 runs (196 to 241 atoms): 913 to 1,253 s each on 32 vCPUs (AMD EPYC, Intel Xeon).", "rev-vdW-DF2 single points on 4 structures in the DFT code, with a search for lower electronic states (241 atoms): 3,387 s on 32 vCPUs (AMD EPYC).", "optB88-vdW single points on 4 structures in the DFT code, with a search for lower electronic states (241 atoms): 3,452 s on 32 vCPUs (AMD EPYC).", "RPBE single points on 4 structures in the DFT code, with a search for lower electronic states (241 atoms): 3,095 s on 32 vCPUs (AMD EPYC).", "r²SCAN+rVV10 force constants by finite differences in the DFT code, 40 runs (196 to 241 atoms): 3,226 to 11,993 s each on 32 vCPUs (AMD EPYC, Intel Xeon).", "r²SCAN+rVV10 force constants by finite differences in the DFT code, 2 runs (45 atoms): 2,015 to 2,165 s each on 16 vCPUs (AMD EPYC).", "r²SCAN+rVV10 force constants by finite differences in the DFT code (12 atoms): 735 s on 8 vCPUs (Intel Xeon)."]}